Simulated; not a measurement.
{"series": "CH3CCCCH2* → CH2CCCCH2* + H*, on the clean faces of conductors", "what_changes": "the face", "about": "These values are gathered from the members' own records, and the series may have further members that aren't given here. A pair of members is compared in the methods that have both. The methods disagree on it if two put it in opposite orders, each by more than any stated margin, and it's otherwise too close to tell if one is within that margin. Signs are counted likewise. A percentage is null where the mean size is within the margin. Agreement between methods doesn't show that they're right.", "quantities": [{"quantity": "the reaction's energy, in eV", "methods_and_checks": ["Plane-wave PAW DFT. rev-vdW-DF2 made the structures and vibrations, from starts that learned potentials proposed, and r²SCAN+rVV10, optB88-vdW and RPBE are single points on those structures. optB88-vdW is close kin to rev-vdW-DF2, so their agreement shows little, and RPBE has no dispersion, so it binds large fragments too weakly. A star marks what is adsorbed. Each fragment is alone in its cell on a clean face, where a film that grows is crowded and rough. Energies are electronic, with no zero-point energy unless they say so. Against 9 binding energies of H, O and small molecules on Ru, Rh and Ir, derived from measurements, the mean absolute error was 0.33 eV (29% of the mean size) in rev-vdW-DF2, 0.49 (43%) in r²SCAN+rVV10, 0.33 (29%) in optB88-vdW and 0.29 (25%) in RPBE. In rev-vdW-DF2, all of them were too strong. RPBE's error is mostly that of NH₃ and two alkanes, which it binds too weakly or not at all. In rev-vdW-DF2, 7 differences between them of over 0.2 eV (0.61 on average) were 25% off, and 100% had the right sign. So rev-vdW-DF2 missed our pass mark (0.2 eV and 25%, with differences under 50% off and 85% right in sign). Trends between faces are barely tested. No measured case had a halogen, a precursor or a large ligand, or was on Mo or a compound."], "members": [{"member": "CoSi₂(110)", "rev-vdW-DF2": 0.37, "r²SCAN+rVV10": 0.3, "optB88-vdW": 0.51, "RPBE": 0.69}, {"member": "CsCl-type RuSi(110)", "rev-vdW-DF2": 0.32, "r²SCAN+rVV10": 0.28, "optB88-vdW": 0.38, "RPBE": 0.49}], "agreement": {"margin": 0.05, "all methods but RPBE": {"on_each_member's_sign": {"agree": 2, "disagree": 0}, "on_each_pair's_order": {"agree": 0, "disagree": 0, "too_close_to_tell": 1}}, "all methods": {"on_each_member's_sign": {"agree": 2, "disagree": 0}, "on_each_pair's_order": {"agree": 0, "disagree": 0, "too_close_to_tell": 1}}, "r²SCAN+rVV10 against rev-vdW-DF2": {"on_each_member's_sign": {"agree": 2, "disagree": 0}, "on_each_pair's_order": {"agree": 0, "disagree": 0, "too_close_to_tell": 1}, "mean_difference": -0.055, "mean_absolute_difference_as_percent_of_the_mean_size": 15.9, "mean_absolute_difference_in_changes_between_members_as_percent_of_their_mean_size": null}, "optB88-vdW against rev-vdW-DF2": {"on_each_member's_sign": {"agree": 2, "disagree": 0}, "on_each_pair's_order": {"agree": 0, "disagree": 0, "too_close_to_tell": 1}, "mean_difference": 0.1, "mean_absolute_difference_as_percent_of_the_mean_size": 29.0, "mean_absolute_difference_in_changes_between_members_as_percent_of_their_mean_size": null}, "RPBE against rev-vdW-DF2": {"on_each_member's_sign": {"agree": 2, "disagree": 0}, "on_each_pair's_order": {"agree": 0, "disagree": 0, "too_close_to_tell": 1}, "mean_difference": 0.245, "mean_absolute_difference_as_percent_of_the_mean_size": 71.0, "mean_absolute_difference_in_changes_between_members_as_percent_of_their_mean_size": null}}}, {"quantity": "the barrier, as the rise from the reactants to the highest of them, the top and the products, in eV", "methods_and_checks": ["Plane-wave PAW DFT. rev-vdW-DF2 made the structures and vibrations, from starts that learned potentials proposed, and r²SCAN+rVV10, optB88-vdW and RPBE are single points on those structures. optB88-vdW is close kin to rev-vdW-DF2, so their agreement shows little, and RPBE has no dispersion, so it binds large fragments too weakly. A star marks what is adsorbed. Each fragment is alone in its cell on a clean face, where a film that grows is crowded and rough. Energies are electronic, with no zero-point energy unless they say so. Against 15 barriers of small molecules on Ru, Rh, Ir and NiAl, derived from measurements (three are those of functionals that match molecular beams, one of them RPBE), the mean absolute error was 0.41 eV (46% of the mean size) in rev-vdW-DF2, 0.50 (55%) in r²SCAN+rVV10, 0.35 (39%) in optB88-vdW and 0.16 (18%) in RPBE. On average rev-vdW-DF2 put the 7 from the gas 0.56 eV (77%) too low, the 5 splittings on the surface 0.29 eV (31%) too low and the 3 recombinations 0.28 eV (22%) too high. In rev-vdW-DF2, 29 differences between them of over 0.2 eV (0.87 on average) were 58% off, and 86% had the right sign. So rev-vdW-DF2 missed our pass mark (0.2 eV and 25%, with differences under 50% off and 85% right in sign). RPBE met it. Trends between faces are barely tested. No measured case had a halogen, a precursor or a large ligand, or was on Mo or a silicide."], "members": [{"member": "CoSi₂(110)", "rev-vdW-DF2": 0.73, "r²SCAN+rVV10": 0.74, "optB88-vdW": 0.88, "RPBE": 1.02}, {"member": "CsCl-type RuSi(110)", "rev-vdW-DF2": 0.78, "r²SCAN+rVV10": 0.78, "optB88-vdW": 0.89, "RPBE": 0.94}], "agreement": {"margin": 0.05, "all methods but RPBE": {"on_each_member's_sign": {"agree": 2, "disagree": 0}, "on_each_pair's_order": {"agree": 0, "disagree": 0, "too_close_to_tell": 1}}, "all methods": {"on_each_member's_sign": {"agree": 2, "disagree": 0}, "on_each_pair's_order": {"agree": 0, "disagree": 0, "too_close_to_tell": 1}}, "r²SCAN+rVV10 against rev-vdW-DF2": {"on_each_member's_sign": {"agree": 2, "disagree": 0}, "on_each_pair's_order": {"agree": 0, "disagree": 0, "too_close_to_tell": 1}, "mean_difference": 0.005, "mean_absolute_difference_as_percent_of_the_mean_size": 0.7, "mean_absolute_difference_in_changes_between_members_as_percent_of_their_mean_size": 20.0}, "optB88-vdW against rev-vdW-DF2": {"on_each_member's_sign": {"agree": 2, "disagree": 0}, "on_each_pair's_order": {"agree": 0, "disagree": 0, "too_close_to_tell": 1}, "mean_difference": 0.13, "mean_absolute_difference_as_percent_of_the_mean_size": 17.2, "mean_absolute_difference_in_changes_between_members_as_percent_of_their_mean_size": 80.0}, "RPBE against rev-vdW-DF2": {"on_each_member's_sign": {"agree": 2, "disagree": 0}, "on_each_pair's_order": {"agree": 0, "disagree": 0, "too_close_to_tell": 1}, "mean_difference": 0.225, "mean_absolute_difference_as_percent_of_the_mean_size": 29.8, "mean_absolute_difference_in_changes_between_members_as_percent_of_their_mean_size": 260.0}}}]}